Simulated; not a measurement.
{"formula": "C13H14BrNO3S", "space_group": "P-1", "property": "band gap", "method": {"name": "HSE06, without phonons or spin–orbit coupling, but for the values that name the coupling", "program": "dft", "known_error": "In our tests on crystals of molecules or rare-gas atoms, HSE06's gap was 2 to 4.6 eV narrower than our G₀W₀'s and 3.8 narrower than one measured band gap, though 0.3 above one edge of absorption."}, "notes": ["Coordinates of k are in the reciprocal axes of the conventional cell."], "values": {"band_gap_eV": 4.97, "gap_type": "indirect, but nearly direct", "valence_top_at": "zone-boundary point k = (0.5, 0, −0.5)", "conduction_bottom_at": "zone-boundary point k = (0.5, 0, 0)", "least_direct_gap_eV": 4.98, "least_direct_gap_at": "zone-boundary point k = (0.5, 0, −0.5)", "band_gap_with_spin_orbit_eV": 4.97}, "structure": {"cell": {"a": 5.662, "b": 7.377, "c": 15.791, "alpha": 94.04, "beta": 96.93, "gamma": 93.98}, "sites": [["C", "2i", 0.0517, 0.2158, 0.278], ["C", "2i", 0.0889, 0.8024, 0.8981], ["C", "2i", 0.1414, 0.2657, 0.1363], ["C", "2i", 0.179, 0.8525, 0.7548], ["C", "2i", 0.167, 0.8062, 0.9923], ["C", "2i", 0.2126, 0.2748, 0.2239], ["C", "2i", 0.2466, 0.8617, 0.8426], ["C", "2i", 0.2652, 0.7928, 0.3009], ["C", "2i", 0.3112, 0.3794, 0.6967], ["C", "2i", 0.3674, 0.7665, 0.2258], ["C", "2i", 0.3761, 0.7351, 0.3763], ["C", "2i", 0.4139, 0.3513, 0.6217], ["C", "2i", 0.4218, 0.3191, 0.7717], ["H", "2i", 0.0307, 0.8548, 0.0297], ["H", "2i", 0.1, 0.8584, 0.3004], ["H", "2i", 0.1551, 0.6457, 0.4611], ["H", "2i", 0.1621, 0.8729, 0.4526], ["H", "2i", 0.1501, 0.4504, 0.6962], ["H", "2i", 0.2672, 0.3127, 0.0942], ["H", "2i", 0.2024, 0.6693, 1.0109], ["H", "2i", 0.3025, 0.899, 0.712], ["H", "2i", 0.3318, 0.893, 1.0111], ["H", "2i", 0.2817, 0.8111, 0.1667], ["H", "2i", 0.3301, 0.3992, 0.5629], ["H", "2i", 0.392, 0.3257, 0.2504], ["H", "2i", 0.3902, 0.7782, 0.5083], ["H", "2i", 0.4258, 0.9161, 0.8684], ["O", "2i", 0.0083, 0.0685, 0.4195], ["O", "2i", 0.0597, 0.3977, 0.4259], ["O", "2i", 0.3966, 0.2182, 0.402], ["N", "2i", 0.2639, 0.7609, 0.4541], ["S", "2i", 0.1369, 0.2261, 0.3899], ["Br", "2i", 0.2838, 0.3593, 0.8746]], "relaxed_in": "r²SCAN+rVV10", "starting_structure": "a measured one from the Crystallography Open Database"}, "ground_state": {"method": "r²SCAN+rVV10", "program": "dft", "energy_above_hull_meV_per_atom": 202, "band_gap_eV": 4.15, "magnetic_order": "none"}, "notes_on_the_results": {"notes": ["At their nearest, the two edges' k-points lie 0.20 Å⁻¹ apart.", "Spin–orbit coupling doesn't change the gap in r²SCAN on this structure, and so is taken not to change HSE06's.", "The remaining notes are on the crystal's structure and ground state.", "Its volume ends 6% smaller than in the measured structure from which it began. The calculation leaves out thermal and zero-point expansion."]}, "run_times": {"this_property": ["HSE06 single point with band energies (66 atoms, 12 k-points, bands at 8 k-points): 71 s on 32 vCPUs (Intel Xeon).", "r²SCAN single point, 2 runs (66 atoms): 9 s (16 k-points) and 47 s (70 k-points) on 16 vCPUs.", "r²SCAN single point with band energies, 2 runs (66 atoms, 16 k-points): 11 s (bands at 21 k-points) and 27 s (bands at 71 k-points) on 16 vCPUs (AMD EPYC).", "r²SCAN+SOC single point with band energies (66 atoms, 16 k-points, with a search for the band edges over many further k-points): 29 s on 16 vCPUs (AMD EPYC).", "Together these used 71 vCPU-minutes.", "Of these, the runs added for a study of the band edges with spin–orbit coupling (methods run: r²SCAN, r²SCAN+SOC) used 33 vCPU-minutes.", "A calculation may also rest on runs that weren't added for it."]}}